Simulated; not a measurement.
{"formula": "NiCu", "space_group": "Pnma", "property": "magnetic ground state among collinear orders", "method": {"name": "r²SCAN", "program": "dft", "known_error": "On metals of V to Ni other than oxides and halides in our tests, it told rightly whether a magnet has a net moment or is an antiferromagnet in 82 of 96, made strong magnets' net moments 14% too large on average, and gave moments to 13 of 22 that have no magnetic order. Its competing phases and elements may have used any of our builds. Put on one zero, their energies agreed within 0.13 meV per atom in nine of ten, but about one magnetic run in fifty ended in another state."}, "notes": ["The moments are spins alone, and a site's is that within a sphere whose radius is about 0.4 of its atom's shortest bond.", "Moments that are too large can reverse the polarisation's sign, as they do in iron.", "In our tests r²SCAN made most magnetic metals' net moments too large, a few by over half. A weak moment can be several times too large, and even a large one may not be real."], "caution": "Some of these results are doubtful; see the notes after them.", "values": {"magnetic_order": "ferromagnetic", "kind_of_order_is_decided_in_this_method": false, "net_moment_μB_per_formula_unit": 0.47, "magnetisation_T": 0.25, "site_moments_μB": {"Ni": 0.51}, "spin_polarisation_at_fermi_level_percent": -72, "list_of_orders": [{"order": "parallel spins", "energy_meV_per_magnetic_atom": 0}, {"order": "spins opposed in 1/4 of the Ni–Ni pairs at 2.48 Å, none at 4.10 Å and 2/3 at 4.27 Å", "energy_meV_per_magnetic_atom": 3.9}, {"order": "spins opposed in 1/4 of the Ni–Ni pairs at 2.48 Å, all at 4.10 Å and 1/3 at 4.27 Å", "energy_meV_per_magnetic_atom": 6.3}, {"order": "spins opposed in half of the Ni–Ni pairs at 2.48 Å, none at 4.10 Å and 1/3 at 4.27 Å (0.3 μB on Ni)", "energy_meV_per_magnetic_atom": 7.7}]}, "structure": {"cell": {"a": 4.276, "b": 4.096, "c": 5.002}, "sites": [["Ni", "4c", 0.0765, 0.25, 0.1252], ["Cu", "4c", 0.0804, 0.25, 0.6253]], "relaxed_in": "r²SCAN", "starting_structure": "a calculated one from the Alexandria database"}, "ground_state": {"method": "r²SCAN", "program": "dft", "energy_above_hull_meV_per_atom": 79}, "notes_on_the_results": {"notes": ["By their coarse meshes of k-points, the list's energies can be several meV off.", "The polarisation is averaged over about 0.1 eV, and is negative since it favours the minority spin.", "Another structure of this formula, one from the Materials Project in space group R-3m, lies 40 meV per atom below the crystal.", "The magnetic order is undecided, since the lowest states are too close to rank with confidence. One of them has opposed spins and no net moment, and the values are for another.", "This is the lowest state found from 16 collinear starts. The list's distances and energies, per Ni, are from rougher runs with fewer k-points, on the structure relaxed from parallel spins. With the two compared states relaxed and with the full k-points, the best other state lies 3.7 meV per Ni higher. The list leaves out further states, from +9.2 up."]}}